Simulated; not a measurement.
{"formula": "Ag4HgGe2S7", "space_group": "Cc", "property": "electric field gradients and quadrupole couplings", "method": {"name": "r²SCAN", "program": "dft", "known_error": "These runs use's own PAW data, which differ from the ground state's."}, "notes": ["The gradients are for atoms at rest. Vzz is the tensor's principal value of largest size. A coupling is the size of eQVzz/h, for the isotope's tabulated quadrupole moment Q (Stone, IAEA, INDC(NDS)-0833, 2021). A site's number counts its element's sites in the structure's order.", "Spin–orbit coupling is left out, which can move the gradients at and beside Hg. In our tests it moved some heavy elements' by next to nothing, and Bi's in Bi₂Se₃ by over half.", "We haven't compared a gradient at Hg with measurement, so the known error doesn't cover it.", "The remaining notes are on the crystal's structure and ground state.", "r²SCAN puts Cu's and Ag's filled d levels too high, so such a compound's gap is typically 0.6 to 1.1 eV too narrow, and can close."], "caution": "Some of these results are doubtful; see the notes after them.", "structure": {"cell": {"a": 17.629, "b": 6.817, "c": 10.583, "beta": 92.8}, "sites": [["Ag", "4a", 0, 0.1066, 0], ["Ag", "4a", 0.0642, 0.2809, 0.3643], ["Ag", "4a", 0.2145, 0.3138, 0.0712], ["Ag", "4a", 0.2776, 0.1709, 0.4553], ["Hg", "4a", 0.4294, 0.1649, 0.1864], ["Ge", "4a", 0.1387, 0.1788, 0.7115], ["Ge", "4a", 0.3488, 0.3293, 0.784], ["S", "4a", 0.0497, 0.3298, 0.8213], ["S", "4a", 0.1075, 0.1257, 0.168], ["S", "4a", 0.1639, 0.3381, 0.5398], ["S", "4a", 0.244, 0.1703, 0.8551], ["S", "4a", 0.3147, 0.3592, 0.2517], ["S", "4a", 0.3903, 0.1852, 0.6119], ["S", "4a", 0.4342, 0.2882, 0.9416]], "relaxed_in": "r²SCAN", "starting_structure": "a calculated one from the Materials Project"}, "values": {"sites": {"Ag1": {"Vzz_1e21_V_per_m2": -5.84, "asymmetry": 0.97}, "Ag2": {"Vzz_1e21_V_per_m2": 7.88, "asymmetry": 0.47}, "Ag3": {"Vzz_1e21_V_per_m2": 2.81, "asymmetry": 0.5}, "Ag4": {"Vzz_1e21_V_per_m2": 5.03, "asymmetry": 0.43}, "Hg": {"Vzz_1e21_V_per_m2": 30.7, "asymmetry": 0.36, "Vzz_axis": "at 82° to its shortest bond (to S)", "isotope": "201Hg", "quadrupole_coupling_size_MHz": 287, "highest_NQR_line_MHz": 147}, "Ge1": {"Vzz_1e21_V_per_m2": 8.4, "asymmetry": 0.58, "isotope": "73Ge", "quadrupole_coupling_size_MHz": 39.8, "highest_NQR_line_MHz": 6.46}, "Ge2": {"Vzz_1e21_V_per_m2": 5.5, "asymmetry": 0.07, "isotope": "73Ge", "quadrupole_coupling_size_MHz": 26.1, "highest_NQR_line_MHz": 4.34}, "S1": {"Vzz_1e21_V_per_m2": 11.3, "asymmetry": 0.97, "isotope": "33S", "quadrupole_coupling_size_MHz": 18.9, "highest_NQR_line_MHz": 10.8}, "S2": {"Vzz_1e21_V_per_m2": 13.0, "asymmetry": 0.06, "isotope": "33S", "quadrupole_coupling_size_MHz": 21.8, "highest_NQR_line_MHz": 10.9}, "S3": {"Vzz_1e21_V_per_m2": 13.8, "asymmetry": 0.12, "isotope": "33S", "quadrupole_coupling_size_MHz": 23.2, "highest_NQR_line_MHz": 11.6}, "S4": {"Vzz_1e21_V_per_m2": -13.2, "asymmetry": 0.66, "isotope": "33S", "quadrupole_coupling_size_MHz": 22.2, "highest_NQR_line_MHz": 11.9}, "S5": {"Vzz_1e21_V_per_m2": 12.3, "asymmetry": 0.68, "isotope": "33S", "quadrupole_coupling_size_MHz": 20.7, "highest_NQR_line_MHz": 11.1}, "S6": {"Vzz_1e21_V_per_m2": 12.0, "asymmetry": 0.68, "isotope": "33S", "quadrupole_coupling_size_MHz": 20.1, "highest_NQR_line_MHz": 10.8}, "S7": {"Vzz_1e21_V_per_m2": 15.0, "asymmetry": 0.4, "isotope": "33S", "quadrupole_coupling_size_MHz": 25.2, "highest_NQR_line_MHz": 12.9}}}, "ground_state": {"method": "r²SCAN", "program": "dft", "energy_above_hull_meV_per_atom": null, "magnetic_order": "none"}, "notes_on_the_results": {"notes": ["Where the asymmetry is near 1, Vzz's sign and axis say little."]}, "run_times": {"this_property": ["r²SCAN single point with electric field gradients (28 atoms, 72 k-points): 2.8 min on 4 vCPUs (Intel Xeon)."]}}